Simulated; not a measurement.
{"formula": "HfS2", "space_group": "P-3m1", "property": "point defect", "of": {"defect": "interstitial H"}, "method": {"name": "r²SCAN+rVV10 supercell at one k-point, searched from several starting structures in PBEsol, corrected for its size, and set against HSE06's band edges", "program": "VASP 6.6.1, with our DFT code for the band edges and the permittivity, and pydefect 0.10.1 for the correction", "known_error": "Hydrogen's levels were 0.07 eV from measured ones on average in eight semiconductors; formation energies were 0.5 eV off for Schottky and Frenkel pairs, nearly all in halides, and a like calculation of neutral oxygen vacancies was 0.8 eV off."}, "notes": ["Charges from +1 to −1 were calculated, in a supercell of 54 atoms whose images lie 10.9 Å apart. There, at one mean-value k-point, away from Γ, VASP relaxed eleven defect structures with PBEsol, and then, with r²SCAN+rVV10, the best at each charge that the defect held. A relaxation stops, often at its first step in the second functional, once it is predicted to gain under 4 meV more in the first or 8 meV in the second, and that gain is counted. One that runs out of steps may have up to 50 meV left. The size correction (after Kumagai and Oba) uses a static permittivity of 5 to 36 by axis.", "H₂ is taken as no richer than at 1000 K and 1 bar, and all else is at 0 K. Steam and hydrogen's other gaseous compounds are counted only as solids at 0 K, so in a crystal that hydrogen reduces easily the true formation energy is higher.", "Only the nearest neighbours are listed, so longer bonds may be left out.", "The remaining notes are on the crystal's structure and ground state.", "A crystal with this formula and space group has been made, but this one began from another, predicted structure, and needn't have the same arrangement of atoms.", "The gap in r²SCAN+rVV10 is typically 20 to 30% too narrow, by our tests."], "caution": "The crystal's structure or ground state is in some doubt; see the notes after the results.", "structure": {"cell": {"a": 3.63, "c": 5.88}, "sites": [["Hf", "1a", 0, 0, 0], ["S", "2d", "1/3", "2/3", 0.2446]], "relaxed_in": "r²SCAN+rVV10", "starting_structure": "a guess, made by putting other elements into another crystal's structure, and relaxing or resizing it with learned potentials"}, "values": {"host_band_gap_eV": 1.86, "stable_charges": [1, -1], "transition_levels": [{"charges": "+1/-1", "above_valence_band_eV": 1.67, "below_conduction_band_eV": 0.19}], "formation_energy_with_fermi_level_at_valence_band_top_eV": {"+1": 0.01, "-1": 3.36}, "formation_energy_with_fermi_level_in_mid_gap_eV": 0.94, "growth_for_these_energies": {"favours_the_defect": "most", "chemical_potentials_from_elements_at_0_K_eV": {"H": -0.71}, "in_equilibrium_with": ["H₂ gas at 1000 K and 1 bar"]}}, "ground_state": {"method": "r²SCAN+rVV10", "program": "our DFT code", "energy_above_hull_meV_per_atom": 0, "magnetic_order": "none"}, "notes_on_the_results": {"notes": ["Aligned by the mean electrostatic potential, HSE06's valence-band top lies 0.30 eV below r²SCAN+rVV10's, and its conduction-band bottom 0.20 eV above r²SCAN+rVV10's, whose gap is 1.35 eV with the supercell's settings. These values leave out spin–orbit coupling, which hardly changes the ground state's gap. Unless it is said below, a deep level stays put while those edges move, so its depth changes by that edge's shift.", "The level (+1/−1) takes more than one electron at once (negative U), and there the charge 0 lies 0.16 eV higher by a hydrogen-like estimate.", "At a charge of +1, it has 1 S at 1.35 Å. At a charge of −1, it has 3 Hf at 2.01 to 2.04 Å and 4 S at 2.34 to 2.42 Å.", "The remaining notes are on the crystal's structure and ground state.", "The crystal's relaxation began in space group P-3m1 with 9 atoms in the primitive cell, and ended within 0.03 Å of a smaller cell in that group.", "Only estimates put some other structures of this formula higher, so one may still be lower. They rest on stored DFT results in our DFT code's r²SCAN, shifted by a fit to the scale of our DFT code's r²SCAN+rVV10. Only the shift depends on structures that a learned potential relaxed."]}, "run_times": {"this_property": ["Our DFT code, r²SCAN single point, 2 runs (3 atoms): 4 s (196 k-points) and 5 s (700 k-points) on 4 vCPUs (AMD EPYC).", "Our DFT code, r²SCAN single point with band energies, 3 runs (3 atoms): from 6 s (196 k-points, bands at 119 k-points) to 6 s (320 k-points, bands at 4 k-points) on 4 vCPUs (AMD EPYC), summing to 18 s.", "Our DFT code, HSE06 single point with band energies (3 atoms, 288 k-points, bands at 4 k-points): 49 s on 16 vCPUs (Intel Xeon).", "Our DFT code, r²SCAN DFPT Γ-point phonons, permittivity and Born charges with their ground state (3 atoms, 288 k-points, further k-points of its own for the field's response): 27 s on 4 vCPUs (AMD EPYC).", "pydefect, finite-size charge corrections, 12 runs: 2 to 4 s each on 4 vCPUs, summing to 35 s.", "Its runs, timed or not, include those on the perfect crystal, and any on an element, but not those behind its hull of competing phases."]}}